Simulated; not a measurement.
{"formula": "Ba3Zn3(TeO6)(PO4)2", "space_group": "P321", "property": "lattice thermal conductivity", "of": {"temperature_K": 300}, "method": {"name": "the phonons' Boltzmann equation with three-phonon, four-phonon and isotope scattering, and wave-like tunnelling between branches, on forces from r²SCAN", "program": "The DFT code, phono3py 4.13 and FourPhonon 1.3, with our own scripts for the force constants", "known_error": "In our test of r²SCAN near 300 K on 7 crystals with such strongly damped phonons, it was typically a factor of 1.4 from the measured value, and mostly too low."}, "notes": ["The conductivity is a mean over directions, for the perfect lattice as it is at 0 K, whether or not that survives to this temperature.", "The force constants were fitted to the forces in 62 randomly displaced supercells, with Born charges found by perturbation theory with r²SCAN.", "The strongest bonds set the cubic forces' share, which says little of a loosely held atom.", "The carriers' medians are weighted by the heat that each mode carries, and that of the free path needn't be the product of the other two. These medians follow whichever modes still carry the heat, so more scattering can raise them.", "Branches are counted from the lowest at each wavevector.", "The phonons' mesh has 225 wavevectors, and a listed mode's share of the heat is that of all its equivalent wavevectors together. The modes nearest Γ also stand for the longer waves that the mesh misses, so their shares, and those of the lowest frequencies, depend on the mesh.", "Tunnelling between branches is in the conductivity, and is left out of the shares of the heat and of the medians.", "The grains' walls are taken to scatter every phonon. The values by axis within one grain have the bulk crystal's tunnelling.", "An element's sites are numbered in the order in which the structure lists them.", "Wavevectors q are in the reciprocal axes of the conventional cell.", "The values leave out spin–orbit coupling.", "The remaining notes are on the crystal's structure and ground state.", "The gap in r²SCAN is typically 20 to 30% too narrow, by our tests."], "caution": "Some of these results are doubtful; see the notes after them.", "structure": {"cell": {"a": 8.486, "c": 5.294}, "sites": [["Ba", "3e", 0.438, 0, 0], ["Zn", "3f", 0.7657, 0, 0.5], ["P", "2d", "1/3", "2/3", 0.535], ["Te", "1a", 0, 0, 0], ["O", "2d", "1/3", "2/3", 0.2463], ["O", "6g", 0.0982, 0.2164, 0.207], ["O", "6g", 0.1879, 0.7069, 0.645]], "relaxed_in": "r²SCAN", "starting_structure": "a measured one from the Crystallography Open Database"}, "values": {"conductivity_W_per_m_K": 1.6, "conductivity_by_axis_W_per_m_K": {"a": 1.3, "b": 1.3, "c": 2.2}, "isotopically_pure_conductivity_W_per_m_K": 1.6, "conductivity_in_100_nm_grains_W_per_m_K": 1.2, "conductivity_by_axis_within_one_100_nm_grain_W_per_m_K": {"a": 0.97, "b": 0.97, "c": 1.8}, "frequency_below_which_heat_is_carried_in_100_nm_grains_cm-1": {"50%": 43, "90%": 221}, "percent_of_heat_by_the_lowest_three_branches_in_100_nm_grains": 72, "lattice_thermal_diffusivity_mm2_per_s": 0.74, "isochoric_heat_capacity_MJ_per_m3_K": 2.12, "heat_carriers": {"median_free_path_nm": 33, "median_speed_km_per_s": 2.4, "median_lifetime_ps": 9.7, "percent_of_heat_capacity_that_carries_half_the_heat": 0.42}, "frequency_below_which_heat_is_carried_cm-1": {"50%": 40, "90%": 183}, "percent_of_heat_by_frequency_cm-1": {"0 to 25": 17, "25 to 50": 53, "50 to 75": 12, "75 to 100": 3, "100 to 125": 2, "125 to 150": 2, "150 to 175": 1, "175 to 200": 1, "200 to 225": 3, "225 to 250": 1, "over 250": 5}, "percent_of_heat_by_branch": {"1": 30, "2": 31, "3": 19, "4": 1, "5": 1, "6": 0, "7 to 69": 18}, "modes_that_carry_the_most_heat": [{"branch": 1, "at": "q = (1/5, 0, 0)", "equivalent_wavevectors": 6, "frequency_cm-1": 22, "speed_km_per_s": 2.4, "lifetime_ps": 33, "percent_of_heat": 9.8}, {"branch": 2, "at": "q = (1/5, 0, 0)", "equivalent_wavevectors": 6, "frequency_cm-1": 26, "speed_km_per_s": 2.7, "lifetime_ps": 23, "percent_of_heat": 9.0}, {"branch": 3, "at": "q = (1/5, 0, 0)", "equivalent_wavevectors": 6, "frequency_cm-1": 40, "speed_km_per_s": 3.6, "lifetime_ps": 9.7, "percent_of_heat": 6.6}, {"branch": 3, "at": "q = (0, 0, 1/9)", "equivalent_wavevectors": 2, "frequency_cm-1": 40, "speed_km_per_s": 5.4, "lifetime_ps": 15, "percent_of_heat": 6.0}, {"branch": 1, "at": "q = (1/5, 0, 1/9)", "equivalent_wavevectors": 6, "frequency_cm-1": 27, "speed_km_per_s": 2.2, "lifetime_ps": 21, "percent_of_heat": 4.2}, {"branch": 2, "at": "q = (0, 1/5, 1/9)", "equivalent_wavevectors": 6, "frequency_cm-1": 31, "speed_km_per_s": 2.5, "lifetime_ps": 15, "percent_of_heat": 4.1}, {"branch": 2, "at": "q = (1/5, 0, 1/9)", "equivalent_wavevectors": 6, "frequency_cm-1": 29, "speed_km_per_s": 2.3, "lifetime_ps": 17, "percent_of_heat": 3.9}, {"branch": 2, "at": "q = (0, 0, 1/9)", "equivalent_wavevectors": 2, "frequency_cm-1": 21, "speed_km_per_s": 3.0, "lifetime_ps": 31, "percent_of_heat": 3.7}], "heat_capacity_weighted_anharmonic_linewidth_percent_of_frequency": 4.5, "cubic_forces_at_classical_thermal_displacements_percent_of_harmonic": 14, "four_phonon_percent_of_heat_carrying_phonons_scattering": 14, "tunnelling_percent_of_conductivity": 22}, "ground_state": {"method": "r²SCAN", "program": "dft", "energy_above_hull_meV_per_atom": 0, "magnetic_order": "none"}, "notes_on_the_results": {"notes": ["The conductivity would be 14% higher without four-phonon scattering, and unchanged in the relaxation-time approximation.", "Our own correction for the longest sound waves, which phono3py's mesh samples poorly, gives 17% of the conductivity.", "Tunnelling isn't calculated again for the mean values without four-phonon scattering, with one isotope of each element and in grains, but is held at 0.35 W/(m K).", "By the fitted force constants, the lowest optical mode at Γ is 63 cm⁻¹, with 55% of its kinetic energy on O (39% on O2 and 16% on O3), 28% on Ba and 16% on Te; and the lowest mode of the waves that double the cell, at L, is 44 cm⁻¹, moving the atoms mostly perpendicular to c, with 55% of its kinetic energy on Ba, 22% on Te and 18% on O (15% on O2).", "At 300 K its phonons are strongly damped. Heat then also shifts their frequencies, which is left out, and can change the value by a third or more.", "A separate calculation of its harmonic spectrum, by frozen waves, found no imaginary mode at its own wavevectors."]}, "run_times": {"this_property": ["Drawing of randomly displaced supercells: 2 s on 4 vCPUs (Intel Xeon).", "r²SCAN single point, 66 runs: from 9 s (69 atoms, 4 k-points) to 32 s (115 atoms, 2×2×2 k-mesh) on 16 vCPUs (AMD EPYC), summing to 17 min.", "r²SCAN DFPT permittivity and Born charges with their ground state (23 atoms, 36 k-points, further k-points of its own for the field's response): 27 s on 16 vCPUs (AMD EPYC).", "phono3py and FourPhonon, phonon Boltzmann transport with three-phonon scattering and randomly sampled four-phonon processes, after a fit of force constants to given forces (23 atoms, 225 three-phonon q-points): 2.5 min on 16 vCPUs (AMD EPYC).", "Together these used 5.4 vCPU-hours."]}}